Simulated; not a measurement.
{"formula": "Tl2CdBr4", "space_group": "Pbam", "property": "band gap", "method": {"name": "HSE06, without phonons or spin–orbit coupling, but for the values that name the coupling", "program": "dft", "known_error": "In our tests on ten halides of Tl or Pb, HSE06 without spin–orbit coupling missed the measured gap by 0.3 eV on average, either way."}, "notes": ["The change that spin–orbit coupling makes to the gap is from HSE06 made self-consistent with it.", "In our tests on five halides of Tl or Pb, HSE06's gap with the coupling was 0.4 to 1.0 eV narrower than the measured one.", "Coordinates of k are in the reciprocal axes of the conventional cell."], "structure": {"cell": {"a": 8.584, "b": 12.452, "c": 4.214}, "sites": [["Tl", "4g", 0.0811, 0.3291, 0], ["Cd", "2b", 0, 0, 0.5], ["Br", "4g", 0.199, 0.0672, 0], ["Br", "4h", 0.135, 0.8031, 0.5]], "relaxed_in": "r²SCAN+rVV10", "starting_structure": "a calculated one, made by putting other elements into a structure from the Materials Project or the Crystallography Open Database and relaxing it with the learned potential PET-OMat"}, "values": {"band_gap_eV": 3.52, "gap_type": "indirect", "valence_top_at": "Γ", "conduction_bottom_at": "zone-boundary point k = (0, 0, 0.5)", "least_direct_gap_eV": 3.7, "least_direct_gap_at": "zone-boundary point k = (0, 0, 0.5)", "band_gap_with_spin_orbit_eV": 3.23, "least_direct_gap_with_spin_orbit_eV": 3.43}, "ground_state": {"method": "r²SCAN+rVV10", "program": "dft", "energy_above_hull_meV_per_atom": 25, "band_gap_eV": 3.03, "band_gap_with_spin_orbit_eV": 2.78, "magnetic_order": "none"}, "run_times": {"this_property": ["HSE06 single point with band energies, 2 runs (14 atoms): 14 s (8 k-points, bands at 1 k-point) and 20 s (20 k-points, bands at 6 k-points) on 16 vCPUs.", "HSE06+SOC single point with band energies (14 atoms, 8 k-points, bands at 1 k-point): 29 s on 32 vCPUs (AMD EPYC).", "Together these used 25 vCPU-minutes."]}}